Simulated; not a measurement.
{"formula": "Ag3MnSc3S8", "space_group": "R-3m", "property": "effective masses", "method": {"name": "r²SCAN without spin–orbit coupling or phonons, as the bare bands' conductivity masses, averaged over each edge's carriers at 300 K", "program": "The DFT code and BoltzTraP2 26.3.1", "known_error": "We have no test on magnets, whose masses depend strongly on the functional."}, "notes": ["A carrier's mass is the harmonic mean over directions.", "The distance to the next band is the least at one k-point, among the states within 0.1 eV of the edge.", "Spin–orbit coupling splits a degenerate valence top, and can make the holes' density-of-states mass lighter.", "The moments are held in their order, which a real crystal may have lost at 300 K. Another order, even of nearly the same energy, can halve or double a heavy mass.", "The remaining notes are on the crystal's structure and ground state.", "r²SCAN can choose the wrong magnetic order, or give one to a crystal that really has none."], "caution": "Some of these results are doubtful; see the notes after them.", "structure": {"cell": {"a": 7.359, "c": 19.335}, "sites": [["Ag", "9d", 0.5, 0, 0.5], ["Mn", "3a", 0, 0, 0], ["Sc", "9e", 0.5, 0, 0], ["S", "6c", 0, 0, 0.2596], ["S", "18h", 0.1547, 0.8453, 0.071]], "relaxed_in": "r²SCAN", "starting_structure": "a calculated one from the Alexandria database"}, "values": {"electron_mass_mₑ": 1.0, "electron_masses_by_direction_mₑ": {"in the ab plane": 0.73, "along c": 4.5}, "electron_density_of_states_mass_mₑ": 2.3, "effective_density_of_conduction_states_at_300_K_per_cm3": 8.8e+19, "distance_to_the_next_conduction_band_of_its_spin_eV": 0.54, "hole_mass_mₑ": 0.64, "hole_masses_by_direction_mₑ": {"in the ab plane": 0.58, "along c": 0.8}, "hole_density_of_states_mass_mₑ": 1.4, "effective_density_of_valence_states_at_300_K_per_cm3": 4e+19, "distance_to_the_next_valence_band_of_its_spin_eV": 0.0}, "ground_state": {"method": "r²SCAN", "program": "dft", "energy_above_hull_meV_per_atom": 54, "magnetic_order": "antiferromagnetic"}, "notes_on_the_results": {"notes": ["Two bands of one spin meet at the valence top, to within 5 meV.", "The gap of these bands, 0.36 eV, is well under HSE06's, 0.74, but HSE06 can overstate the gaps of such compounds, so either may be the nearer.", "The real crystal may be a metal, without these band edges.", "The magnetic cell is twice as large as the crystal's primitive cell. That folds the bands, so the next band can be the same one, brought from another wavevector.", "The remaining notes are on the crystal's structure and ground state.", "Without a U, the gap in r²SCAN of a compound with moments on an open d shell can be several times too narrow."]}, "run_times": {"this_property": ["r²SCAN single point with band energies, 8 runs (30 atoms, 64 k-points, spin-polarised): from 25 s (bands at 16 k-points) to 2.6 min (bands at 255 k-points) on 16 vCPUs (AMD EPYC), summing to 15 min.", "BoltzTraP2, band interpolation and Boltzmann transport (30 atoms, 14 bands, 500 irreducible k-points): 9 s on 4 vCPUs (AMD EPYC).", "Together these used 4.1 vCPU-hours."]}}